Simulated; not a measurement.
{"formula": "NH4NO3", "space_group": "P-42_1m", "property": "electric field gradients and quadrupole couplings", "method": {"name": "r²SCAN+rVV10", "program": "dft", "known_error": "In our tests on 74 crystals, 83 quadrupole couplings of various elements lay typically 10% from the measured ones, and within 25% four times in five, though small ones can be far off."}, "notes": ["The gradients are for atoms at rest. Vzz is the tensor's principal value of largest size. A coupling is the size of eQVzz/h, for the isotope's tabulated quadrupole moment Q (Stone, IAEA, INDC(NDS)-0833, 2021). A site's number counts its element's sites in the structure's order.", "Our tests had no ²H, and no ¹⁴N in a molecule. Where water or a CH₃, NH₃ or NH₄ group turns, a measured coupling is an average, and can be far smaller.", "The remaining notes are on the crystal's structure and ground state.", "In a crystal of molecules, the gap in r²SCAN+rVV10 was typically 35 to 45% narrower than by G₀W₀ in our tests."], "caution": "Some of these results are doubtful; see the notes after them.", "values": {"sites": {"N1": {"Vzz_1e21_V_per_m2": 0.121, "asymmetry": 0.0, "Vzz_axis": "along c", "isotope": "14N", "quadrupole_coupling_size_MHz": 0.06, "highest_NQR_line_MHz": 0.045}, "N2": {"Vzz_1e21_V_per_m2": 0.35, "asymmetry": 0.0, "Vzz_axis": "at right angles to c", "isotope": "14N", "quadrupole_coupling_size_MHz": 0.175, "highest_NQR_line_MHz": 0.131}, "H": {"Vzz_1e21_V_per_m2": 2.92, "asymmetry": 0.02, "isotope": "2H", "quadrupole_coupling_size_MHz": 0.202, "highest_NQR_line_MHz": 0.152}, "O1": {"Vzz_1e21_V_per_m2": 21.0, "asymmetry": 0.98, "isotope": "17O", "quadrupole_coupling_size_MHz": 13.0, "highest_NQR_line_MHz": 3.45}, "O2": {"Vzz_1e21_V_per_m2": 21.8, "asymmetry": 0.82, "isotope": "17O", "quadrupole_coupling_size_MHz": 13.5, "highest_NQR_line_MHz": 3.67}}}, "structure": {"cell": {"a": 5.568, "c": 4.716}, "sites": [["N", "2a", 0, 0, 0], ["N", "2c", 0, 0.5, 0.4553], ["H", "8f", 0.0256, 0.1482, 0.8737], ["O", "2c", 0, 0.5, 0.1923], ["O", "4e", 0.3615, 0.8615, 0.4121]], "relaxed_in": "r²SCAN+rVV10", "starting_structure": "a calculated one from the Materials Project"}, "ground_state": {"method": "r²SCAN+rVV10", "program": "dft", "energy_above_hull_meV_per_atom": 209, "magnetic_order": "none"}, "notes_on_the_results": {"notes": ["By Löwdin's projections, N1's p orbital along the axis of Vzz holds 1.41 electrons, and the two across it 1.41 each on average; N2's p orbital along the axis of Vzz holds 0.98 electrons, and the two across it 1.06 each on average. These counts move charge from anions to cations, so they compare only between sites with like neighbours, and to about 0.03 electron. In our tests an imbalance of under 0.2 electron followed the gradient poorly.", "Where the asymmetry is near 1, Vzz's sign and axis say little.", "The remaining notes are on the crystal's structure and ground state.", "Another structure of this formula, one from the Materials Project in space group P1, made of separate H₂O and N₂O groups, lies 97 meV per atom below the crystal."]}, "run_times": {"this_property": ["r²SCAN+rVV10 single point with electric field gradients (18 atoms, 250 k-points): 16 s on 4 vCPUs (Intel Xeon).", "r²SCAN+rVV10 single point (18 atoms, 250 k-points): 18 s on 4 vCPUs (Intel Xeon).", "Together these used 2.3 vCPU-minutes."]}}